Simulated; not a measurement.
{"formula": "C6H9KO8", "space_group": "P2_1", "property": "Bader charges", "method": {"name": "r²SCAN+rVV10, with Bader's analysis of the density", "program": "our DFT code", "known_error": "In our tests on over 100 crystals, our DFT code's and VASP's mean charges of an element differed by 0.01 e in the median, and by about 0.3 e at most, in perchlorates, where our DFT code's match a calculation with all the electrons."}, "notes": ["Sites are numbered by element in the order of the structure's list, and are given only where an element's atoms differ by 0.05 e or more.", "A Bader charge is not an oxidation state: in a salt it's usually smaller, and in an alloy it also counts how the atoms share the space.", "Our own script averages the atoms' charges, and gives any maximum of the density on a bond between two like atoms of a non-metal or metalloid to those atoms.", "The remaining notes are on the crystal's structure and ground state.", "The gap in r²SCAN+rVV10 is typically 20 to 30% too narrow, by our tests."], "structure": {"cell": {"a": 4.742, "b": 10.689, "c": 8.313, "beta": 90.95}, "sites": [["K", "2a", 0.1667, -0.0001, 0.2829], ["H", "2a", -0.014, 0.864, 0.8884], ["H", "2a", 0.0549, 0.2488, 0.5184], ["H", "2a", 0.1459, 1, 0.7241], ["H", "2a", 0.136, 0.1603, 0.9317], ["H", "2a", 0.253, 0.7782, 0.0785], ["H", "2a", 0.2708, 0.5968, 0.3298], ["H", "2a", 0.3808, 0.2446, 0.1315], ["H", "2a", 0.3547, 0.5201, 0.0418], ["H", "2a", 0.4216, 0.4152, 0.3943], ["C", "2a", 0.2797, 0.7689, 0.6368], ["C", "2a", 0.3041, 0.9586, 0.8053], ["C", "2a", 0.3777, 0.6505, 0.2369], ["C", "2a", 0.4024, 0.2344, 0.6794], ["C", "2a", 0.4806, 0.8665, 0.7063], ["C", "2a", 0.4793, 0.0622, 0.8827], ["O", "2a", 0.1177, 0.815, 0.5245], ["O", "2a", 0.1686, 0.894, 0.9321], ["O", "2a", 0.1679, 0.722, 0.1572], ["O", "2a", 0.2538, 0.1775, 0.5714], ["O", "2a", 0.2738, 0.6616, 0.6892], ["O", "2a", 0.3085, 0.1321, 0.9894], ["O", "2a", 0.3039, 0.3102, 0.2012], ["O", "2a", 0.3771, 0.3449, 0.7201]], "relaxed_in": "r²SCAN+rVV10", "starting_structure": "a measured one from the Crystallography Open Database"}, "values": {"mean_charges_e": {"K": 0.91, "H": 0.38, "C": 0.93, "O": -1.24}, "charges_of_unlike_sites_e": {"H1": 0.64, "H2": 0.66, "H3": 0.06, "H4": 0.63, "H5": 0.63, "H6": 0.05, "H7": 0.64, "H8": 0.06, "H9": 0.07, "C1": 1.73, "C2": 0.51, "C3": 0.52, "C4": 1.73, "C5": 0.54, "C6": 0.52, "O1": -1.27, "O2": -1.2, "O3": -1.2, "O4": -1.27, "O5": -1.27, "O6": -1.19, "O7": -1.21, "O8": -1.27}, "mean_basin_volumes_Å3": {"K": 20.8, "H": 3.6, "C": 5.4, "O": 15.6}}, "ground_state": {"method": "r²SCAN+rVV10", "program": "our DFT code", "energy_above_hull_meV_per_atom": 153, "magnetic_order": "none"}, "run_times": {"this_property": ["Our DFT code, r²SCAN+rVV10 single point with Bader charges (48 atoms, 96 k-points): 38 s on 16 vCPUs (AMD EPYC)."]}}